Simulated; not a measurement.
{"formula": "Ca2CrVO6", "space_group": "P2_1/c", "property": "dielectric response", "method": {"name": "r²SCAN+U (U = 1 eV on Cr and 1 eV on V) finite displacements for the vibrations and the Born charges, by forces and Berry phases, and HSE06 perturbation theory for the electronic permittivity, at 0 K, in its magnetic order", "program": "dft", "known_error": "In our tests of this method on magnetic insulators in which HSE06 gave a value, most of them with a U, the electronic permittivity was typically 5% from the measured one (12 crystals, whose mean errors reached 10%), and the static one typically 7% (15, many measured at room temperature, whose mean errors reached 21%)."}, "notes": ["Perturbation theory here doesn't take r²SCAN with spin, so the electronic permittivity is HSE06's, on the same structure.", "The indices and the reflectance, at normal incidence, hold well below the gap and above the vibrations, and the polarisability is by Clausius and Mossotti's relation. A single permittivity is a mean over directions, and the single index and the reflectance follow from the mean electronic permittivity. The principal indices are listed lowest first, and the birefringence is their spread.", "Tensors have x along a and y in the plane of a and b, and a Born tensor is that of the atom at its site's listed position, with a row for each direction of the field. An element's sites are numbered in the structure's order.", "The listed frequencies are harmonic, at Γ and transverse, with each degenerate set given once. Stability away from Γ wasn't calculated.", "The remaining notes are on the crystal's structure and ground state.", "In our tests on oxides, the gap in r²SCAN with a U missed measured ones by 0.5 eV on average, and was about as often too wide as too narrow.", "r²SCAN+U can choose the wrong magnetic order, or give one to a crystal that really has none."], "caution": "Some of these results are doubtful; see the notes after them.", "structure": {"cell": {"a": 5.29, "b": 5.354, "c": 9.18, "beta": 125.14}, "sites": [["Ca", "4e", 0.2569, 0.0397, 0.7495], ["Cr", "2a", 0, 0, 0], ["V", "2d", 0.5, 0, 0.5], ["O", "4e", 0.1872, 0.014, 0.2559], ["O", "4e", 0.2522, 0.7057, 0.0352], ["O", "4e", 0.332, 0.2174, 0.0364]], "relaxed_in": "r²SCAN+U (U = 1 eV on Cr and 1 eV on V)", "starting_structure": "a calculated one from the Alexandria database"}, "values": {"static_permittivity": 40.7, "electronic_permittivity": 6.11, "ionic_permittivity": 34.6, "refractive_index": 2.47, "principal_refractive_indices": [2.455, 2.471, 2.486], "birefringence": 0.031, "reflectance_below_the_gap": 0.18, "electronic_polarisability_Å3_per_formula_unit": 16.0, "static_permittivity_tensor": [[40.8, 0, -0.6], [0, 43.9, 0], [-0.6, 0, 37.4]], "electronic_permittivity_tensor": [[6.03, 0, -0.02], [0, 6.11, 0], [-0.02, 0, 6.18]], "born_charges_e": [{"site": "Ca", "mean": 2.48, "tensor": [[2.51, -0.15, -0.09], [-0.2, 2.48, 0.05], [0.06, 0.13, 2.47]]}, {"site": "Cr", "mean": 3.97, "tensor": [[3.98, -0.11, 0.11], [0.05, 4.03, 0], [-0.01, -0.02, 3.91]]}, {"site": "V", "mean": 8.56, "tensor": [[8.51, -0.82, -1.05], [0.65, 8.59, -0.02], [0.91, -0.23, 8.58]]}, {"site": "O1", "mean": -2.91, "tensor": [[-1.86, 0.04, -0.15], [-0.11, -1.67, 0.06], [-0.66, 0.21, -5.19]]}, {"site": "O2", "mean": -2.91, "tensor": [[-3.74, 1.47, 0.35], [1.87, -3.23, -0.26], [0.1, -0.02, -1.76]]}, {"site": "O3", "mean": -2.93, "tensor": [[-3.15, -1.86, 0.36], [-1.55, -3.89, 0.43], [0.06, 0.17, -1.77]]}], "infrared_active_frequencies_cm-1": [127, 129, 138, 174, 190, 207, 212, 222, 224, 267, 270, 283, 286, 297, 315, 322, 324, 338, 345, 361, 387, 393, 393, 404, 469, 475, 513, 522, 541, 547, 554, 563, 567], "permittivity_that_each_adds": [0.52, 0.05, 1.24, 1.17, 0.03, 1.78, 0.56, 2.02, 0.79, 4.01, 8.32, 0.14, 2.81, 2.87, 2.55, 1.54, 0.9, 0.09, 1.08, 0.07, 0.03, 0.08, 0.09, 0.26, 0.06, 0.02, 0.0, 0.01, 0.06, 0.32, 0.11, 0.6, 0.43], "other_optical_frequencies_cm-1": [156, 161, 173, 184, 194, 212, 228, 248, 251, 281, 317, 350, 386, 402, 466, 470, 475, 497, 561, 567, 576, 713, 758, 777], "highest_polar_longitudinal_frequency_cm-1": 794}, "ground_state": {"method": "r²SCAN+U", "program": "dft", "energy_above_hull_meV_per_atom": 41, "magnetic_order": "antiferromagnetic"}, "notes_on_the_results": {"notes": ["Of the 34.6 that the ions add to the mean permittivity, 8.32 comes from the vibration at 270 cm⁻¹ (kinetic energy 51% O, 31% V and 17% Cr), 4.01 from that at 267 cm⁻¹ (39% O, 35% Cr and 20% V) and 2.87 from that at 297 cm⁻¹ (68% O, 20% Cr and 10% V). The lowest vibration that adds 0.1 or more is at 127 cm⁻¹ (63% Ca and 33% V), and adds 0.52. The polar vibrations' mean frequency, weighted by what each adds and taken over inverse squares, is 249 cm⁻¹.", "The lowest optical vibration's kinetic energy is 63% Ca and 33% V, and the highest one's 100% O.", "Where the gap without exact exchange is narrow or closed, as it is here, HSE06's electronic permittivity can be far off.", "The structure's symmetry forbids piezoelectricity.", "For comparison, the crystal was relaxed again and calculated wholly in PBEsol, with a U of 2.8 eV on Cr and 2.4 eV on V. Its volume there is 1.0% smaller. Its gap on the k-mesh is then 0.94 eV. That gives a mean electronic permittivity of 8.34 and a static one of 41.5, with the lowest vibration at 128 cm⁻¹. That relaxation, and any run in PBEsol with phonons or Berry phases, count in this record's times, but not in its values."]}, "run_times": {"this_property": ["r²SCAN+U finite-difference Γ-point phonons with their ground state (20 atoms, 96 k-points, spin-polarised): 31 min on 16 vCPUs (Intel Xeon).", "r²SCAN+U single point with Berry-phase polarisation, 31 runs (20 atoms, 245 k-points, spin-polarised): 29 s to 2.4 min each on 16 vCPUs, summing to 39 min.", "HSE06 single point (20 atoms, 36 k-points, spin-polarised): 77 s on 16 vCPUs (Intel Xeon).", "HSE06 DFPT permittivity and Born charges with their ground state (20 atoms, 36 k-points, further k-points of its own for the field's response, spin-polarised): 15 min on 32 vCPUs (Intel Xeon).", "PBEsol+U single point (20 atoms, 48 k-points, spin-polarised): 28 s on 4 vCPUs (Intel Xeon).", "PBEsol+U single point, 2 runs (20 atoms, spin-polarised): 30 s (192 k-points) and 30 s (200 k-points) on 16 vCPUs (Intel Xeon).", "PBEsol+U relaxation (20 atoms, 96 k-points, spin-polarised, 5 steps): 22 s on 16 vCPUs (AMD EPYC).", "PBEsol+U single point with band energies, 2 runs (20 atoms, 200 k-points, spin-polarised): 24 s (bands at 295 k-points) and 53 s (bands at 36 k-points) on 16 vCPUs.", "PBEsol+U DFPT Γ-point phonons, permittivity and Born charges with their ground state (20 atoms, 96 k-points, further k-points of its own for the field's response, spin-polarised): 2.9 min on 16 vCPUs (AMD EPYC).", "Together these used 29 vCPU-hours."]}}